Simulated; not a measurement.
{"formula": "HfRhSn", "space_group": "P-62c", "property": "electric field gradients and quadrupole couplings", "method": {"name": "r²SCAN", "program": "dft", "known_error": "In our tests on 74 crystals, 83 quadrupole couplings of various elements lay typically 10% from the measured ones, and within 25% four times in five, though small ones can be far off."}, "notes": ["The gradients are for atoms at rest. Vzz is the tensor's principal value of largest size. A coupling is the size of eQVzz/h, for the isotope's tabulated quadrupole moment Q (Stone, IAEA, INDC(NDS)-0833, 2021). A site's number counts its element's sites in the structure's order.", "Spin–orbit coupling is left out, which can move the gradients at and beside Hf and Sn. In our tests it moved some heavy elements' by next to nothing, and Bi's in Bi₂Se₃ by over half."], "caution": "Some of these results are doubtful; see the notes after them.", "structure": {"cell": {"a": 7.329, "c": 7.216}, "sites": [["Hf", "6h", 0.018, 0.406, 0.25], ["Rh", "2b", 0, 0, 0.25], ["Rh", "4f", "1/3", "2/3", 0.5373], ["Sn", "6g", 0.7295, 0, 0]], "relaxed_in": "r²SCAN", "starting_structure": "a calculated one from the Materials Project"}, "values": {"sites": {"Hf": {"Vzz_1e21_V_per_m2": -12.0, "asymmetry": 0.89, "Vzz_axis": "at right angles to c", "isotope": "177Hf", "quadrupole_coupling_size_MHz": 981, "highest_NQR_line_MHz": 192}, "Rh1": {"Vzz_1e21_V_per_m2": 7.4, "asymmetry": 0.0}, "Rh2": {"Vzz_1e21_V_per_m2": 2.54, "asymmetry": 0.0}, "Sn": {"Vzz_1e21_V_per_m2": 6.55, "asymmetry": 0.93}}}, "ground_state": {"method": "r²SCAN", "program": "dft", "energy_above_hull_meV_per_atom": 0, "magnetic_order": "none"}, "notes_on_the_results": {"notes": ["At Rh1, Rh2 and Sn, a coarser mesh of k-points may change the gradient by up to a quarter, or by 0.04 × 10²¹ V/m² where it is small.", "Where the asymmetry is near 1, Vzz's sign and axis say little."]}, "run_times": {"this_property": ["r²SCAN single point with electric field gradients (18 atoms, 9×9×9 k-mesh): 41 s on 16 vCPUs (AMD EPYC).", "r²SCAN single point with electric field gradients (18 atoms, 7×7×7 k-mesh): 85 s on 4 vCPUs (AMD EPYC).", "Together these used 17 vCPU-minutes."]}}